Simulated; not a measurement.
{"formula": "La3MgAlTe7", "space_group": "P6_3", "property": "refractive index and optical absorption", "method": {"name": "r²SCAN+rVV10 by independent particles, moved to HSE06's gap, without excitons, local fields, phonons or spin–orbit coupling", "program": "dft", "known_error": "In our tests on 54 crystals with direct gaps over 1.2 eV, it missed the refractive index measured below the gap by 3% on average, while Abbe numbers were about a quarter too high, and absorption near the edge was often only half the measured."}, "notes": ["If p, d or f levels of Te form a band edge, spin–orbit coupling mixes them, which can brighten a weak or forbidden transition, though not one that parity forbids. r²SCAN+rVV10 misplaces the f levels of La, so the transitions from or to them are unreliable.", "The onsets share the error of HSE06's gap. In our tests on 150 semiconductors to which it gave 1 to 4 eV, HSE06 missed the measured gap by 0.3 eV on average, and was up to about 1 eV too narrow in ionic ones.", "Coordinates of k are in the reciprocal axes of the conventional cell.", "The remaining notes are on the crystal's structure and ground state.", "The gap in r²SCAN+rVV10 is typically 20 to 30% too narrow, by our tests.", "With spin–orbit coupling a gap in r²SCAN+rVV10 is usually too narrow, so it needn't be nearer the real one than the gap without."], "caution": "Some of these results are doubtful; see the notes after them.", "structure": {"cell": {"a": 11.243, "c": 6.983}, "sites": [["La", "6c", 0.1565, 0.3762, 0], ["Mg", "2a", 0, 0, 0.3038], ["Al", "2b", "1/3", "2/3", 0.4111], ["Te", "2b", "1/3", "2/3", 0.7827], ["Te", "6c", 0.1051, 0.2469, 0.5631], ["Te", "6c", 0.0862, 0.565, 0.2707]], "relaxed_in": "r²SCAN+rVV10", "starting_structure": "a guess, made by putting other elements into another crystal's structure, and relaxing or resizing it with learned potentials"}, "values": {"refractive_index_at_long_wavelengths": 2.97, "electronic_permittivity": 8.84, "refractive_index_at_589_nm": 3.44, "refractive_index_at_589_nm_by_polarisation": {"across c": 3.44, "along c": 3.45}, "birefringence_at_long_wavelengths": 0.008, "birefringence_at_589_nm": 0.011, "abbe_number": null, "onset_of_direct_absorption_at_1_per_μm_eV": 2.39, "onset_above_band_gap_eV": 0.35, "onset_of_direct_absorption_at_10_per_μm_eV": 2.64, "direct_absorption_at_589_nm_per_μm": 0, "efficiency_of_an_ideal_solar_cell_0.5_μm_thick_by_direct_absorption_percent": 12.3}, "ground_state": {"method": "r²SCAN+rVV10", "program": "dft", "energy_above_hull_meV_per_atom": 0, "magnetic_order": "none"}, "notes_on_the_results": {"notes": ["Every transition is moved up by 0.31 eV, which makes the least direct gap 2.20 eV, as in HSE06. The band gap in HSE06 is 2.04 eV, and without phonons nothing is absorbed between the two.", "The transition across r²SCAN+rVV10's least direct gap, at a point near k = (0, 0, 0.22), is forbidden or nearly so: its Kane energy 2|p|²/m is under 0.01 eV. The first transition at that point whose mean Kane energy is 1 eV or more lies 0.40 eV higher.", "The polarisations' onsets lie close together: their spread, from where one reaches 1 per μm to where all do, is 0.01 eV.", "Up to 9 eV, the mean ε₂, smoothed by 0.1 eV, has a peak of 13 at 3.7 eV.", "The mean index rises by 0.7327 from 656 to 486 nm, for an Abbe number of 3.3, which doesn't count, since the crystal absorbs at or near those wavelengths.", "Sunlight (AM1.5G) offers 13.8 mA/cm² above the band gap of 2.04 eV, of which a film 500 nm thick on a mirror, with no reflection at its front, absorbs 7.8 by direct transitions. With only the radiative loss of a perfect absorber with that gap, a film's efficiency would be 12.3%.", "Spin–orbit coupling, which is left out, narrows the least direct gap by 0.30 eV, and may move the onsets by as much. The absorption at 589 nm could then be much stronger. A solar cell's efficiency could be far from this one.", "The remaining notes are on the crystal's structure and ground state.", "The ground state's band edges weren't searched for again with spin–orbit coupling, so its gap with that may be too wide."]}, "run_times": {"this_property": ["HSE06 single point with band energies (24 atoms, 16 k-points, bands at 5 k-points): 58 s on 32 vCPUs (AMD EPYC).", "r²SCAN+rVV10 single point with independent-particle optics (24 atoms, 36 k-points, 362 bands, k·p interpolation between the k-points): 5.2 min on 4 vCPUs (AMD EPYC).", "r²SCAN+rVV10 single point with independent-particle optics (24 atoms, 36 k-points, 1 k-point for the optics, 119 empty bands): 61 s on 16 vCPUs (AMD EPYC).", "Together these used 68 vCPU-minutes."]}}